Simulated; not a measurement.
{"formula": "Sr4N2F5", "space_group": "Immm", "property": "lattice thermal conductivity", "of": {"temperature_K": 300}, "method": {"name": "harmonic phonons by finite displacements in r²SCAN", "program": "Our DFT code for the forces and phonopy 4.13 for the interpolation, with our own scripts for the force constants and sums", "known_error": "In our tests of r²SCAN, 11 of 136 crystals with a measured structure had an imaginary mode, and in 7 crystals whose lowest mode was at 20i to 73i cm⁻¹, VASP's lay within 9 cm⁻¹ of it."}, "notes": ["The electrons are smeared by 0.15 eV, which weakens any anomaly that comes from the Fermi surface.", "The k-points can move a metal's low modes far: in our tests a denser mesh raised one by half in one metal, and made a large imaginary one real in another.", "The spectrum is that of this magnetic state, and weak moments that the real metal lacks could hide an instability.", "Wavevectors q are in the reciprocal axes of the conventional cell.", "The remaining notes are on the crystal's structure and ground state.", "Without a U, r²SCAN can turn an insulating oxide or halide with moments into a metal.", "r²SCAN can give a metal moments that are too large, or that the real one lacks, and can choose the wrong order."], "caution": "Some of these results are doubtful; see the notes after them.", "structure": {"cell": {"a": 3.741, "b": 6.854, "c": 14.886}, "sites": [["Sr", "4g", 0, 0.2577, 0], ["Sr", "4i", 0, 0, 0.2939], ["N", "4i", 0, 0, 0.4549], ["F", "2b", 0, 0.5, 0.5], ["F", "8l", 0, 0.2579, 0.1757]], "relaxed_in": "r²SCAN", "starting_structure": "a calculated one from the Alexandria database"}, "values": {"conductivity_W_per_m_K": null}, "ground_state": {"method": "r²SCAN", "program": "our DFT code", "energy_above_hull_meV_per_atom": 107, "magnetic_order": "ferromagnetic", "kind_of_order_is_decided_in_this_method": false}, "notes_on_the_results": {"notes": ["No conductivity was calculated, since the Boltzmann equation needs every phonon to be real.", "The imaginary modes weren't calculated again with more k-points, although too few can make one where the bands are steep.", "There are imaginary modes at 2 of the 5 wavevectors that were calculated. The lowest calculated mode is 166i cm⁻¹ at q = (1/2, 0, 1/2). It has 64% of its kinetic energy on Sr and 36% on F. F moves furthest. So in r²SCAN the crystal would distort at 0 K, but that functional can invent such a mode in a magnetic metal. In our test it gave a stable ferromagnet (hcp Co) a mode of about 250i cm⁻¹ in two codes, where PBEsol has a real one at 266 cm⁻¹.", "The remaining notes are on the crystal's structure and ground state.", "The magnetic order is undecided, since the lowest states are too close to rank with confidence."]}, "run_times": {"this_property": ["Our DFT code, r²SCAN single point, 50 runs (spin-polarised): from 16 s (11 atoms, 384 k-points) to 3.1 min (22 atoms, 192 k-points) on 16 vCPUs, summing to 84 min.", "phonopy, phonon spectrum and thermal properties from given force constants (11 atoms): 2 s on 4 vCPUs (AMD EPYC).", "phonopy, phonon density of states from given force constants (11 atoms): 2 s on 4 vCPUs (AMD EPYC).", "Together these used 22 vCPU-hours."]}}